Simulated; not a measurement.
{"formula": "Ge3O4", "space_group": "P4_2/mbc", "property": "spin–orbit splittings at the band edges", "method": {"name": "r²SCAN with spin–orbit coupling", "program": "dft", "known_error": "In our tests on 11 semiconductors with no atom heavier than tellurium, r²SCAN's split-off energies were typically 5% under the measured ones (in Carrier and Wei, arXiv:cond-mat/0403409), while its gaps are usually too narrow, and its spin splittings have had only one test against measurement (Sakano et al., arXiv:1205.3005)."}, "notes": ["The bands, and so the gap, were made self-consistent with spin–orbit coupling, with no atom moved.", "The crystal has an inversion, which with time reversal keeps every level twofold, so no band's spins are split.", "The remaining notes are on the crystal's structure and ground state.", "The gap in r²SCAN is typically 20 to 30% too narrow, by our tests."], "caution": "The crystal's structure or ground state is in some doubt; see the notes after the results.", "structure": {"cell": {"a": 8.042, "c": 5.641}, "sites": [["Ge", "4d", 0, 0.5, 0.25], ["Ge", "8h", 0.148, 0.1674, 0], ["O", "8g", 0.3317, 0.8317, 0.25], ["O", "8h", 0.1023, 0.6203, 0]], "relaxed_in": "r²SCAN", "starting_structure": "a guess, made by putting other elements into another crystal's structure, and relaxing or resizing it with learned potentials"}, "values": {"r²SCAN_gap_without_the_coupling_eV": 2.52, "r²SCAN_gap_with_the_coupling_eV": 2.52, "valence_top_at": "M", "conduction_bottom_at": "Γ", "valence_spin_splitting_meV": 0, "valence_spin_splitting_coefficient_α_eV_Å": 0, "conduction_spin_splitting_meV": 0, "conduction_spin_splitting_coefficient_α_eV_Å": 0}, "ground_state": {"method": "r²SCAN", "program": "dft", "energy_above_hull_meV_per_atom": 100, "magnetic_order": "none"}, "notes_on_the_results": {"notes": ["Without the coupling, neither edge is a threefold level that lies clear of the other bands, so no split-off energy is given.", "The remaining notes are on the crystal's structure and ground state.", "The crystal's relaxation began in space group Pbam with 28 atoms in the primitive cell, and ended within 0.03 Å of the higher symmetry of space group P4_2/mbc.", "Learned potentials relaxed some other structures of this formula and put them higher, and DFT didn't calculate them, so one may still be lower."]}, "run_times": {"this_property": ["r²SCAN+SOC single point with band energies (28 atoms, 24 k-points, with a search for the band edges over many further k-points): 23 s on 16 vCPUs (AMD EPYC)."]}}